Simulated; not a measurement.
{"formula": "LaMg9Zn3", "space_group": "C2/m", "property": "plasma frequency and Fermi velocity", "method": {"name": "r²SCAN", "program": "The DFT code and BoltzTraP2 26.3.1", "known_error": "In our tests on 28 metals, its plasma frequencies missed the measured ones by 13% in the median and were mostly too high, most of all in the magnets Fe and FeSn, at 1.7 and 2.6 times the measured."}, "notes": ["BoltzTraP2 interpolated the bands from 4599 irreducible k-points. The sums over the Fermi surface are at 300 K, without spin–orbit coupling. The plasma frequency is Drude's, unscreened. All electrons are taken to have one mean free path λ, which isn't calculated. Correlations that make electrons heavier are left out."], "values": {"plasma_frequency_eV": 4.33, "rms_fermi_velocity_1e5_m_per_s": 6.88, "resistivity_times_mean_free_path_1e-16_ohm_m2": 19.6, "lowest_plasma_frequency_eV": 3.55, "highest_plasma_frequency_eV": 5.48, "resistivity_times_mean_free_path_along_best_axis_1e-16_ohm_m2": 13.3, "resistivity_times_mean_free_path_along_worst_axis_1e-16_ohm_m2": 26.9}, "structure": {"cell": {"a": 5.581, "b": 14.054, "c": 7.531, "beta": 110.98}, "sites": [["La", "2a", 0, 0, 0], ["Mg", "2c", 0, 0, 0.5], ["Mg", "8j", 0.0986, 0.39, 0.2113], ["Mg", "8j", 0.172, 0.178, 0.3428], ["Zn", "2d", 0, 0.5, 0.5], ["Zn", "4e", 0.25, 0.25, 0]], "relaxed_in": "r²SCAN", "starting_structure": "a calculated one from the Alexandria database"}, "ground_state": {"method": "r²SCAN", "program": "dft", "energy_above_hull_meV_per_atom": 1, "magnetic_order": "none"}, "notes_on_the_results": {"notes": ["The plasma frequency is 5.48 eV at 2° from a, 3.69 at 2° from the normal to the ab plane and 3.55 along b, with a root mean square of 4.33. On their own k-mesh, these sums have 0.32 states per eV and atom at the Fermi level.", "The resistivity times λ is 13.3 × 10⁻¹⁶ Ω m² at 2° from a, 24.5 at 2° from the normal to the ab plane and 26.9 along b, with a harmonic mean of 19.6."]}, "run_times": {"this_property": ["r²SCAN single point with band energies, 10 runs (13 atoms, 192 k-points): from 13 s (bands at 223 k-points) to 67 s (bands at 2,300 k-points) on 16 vCPUs (AMD EPYC), summing to 5.5 min.", "BoltzTraP2, band interpolation and Boltzmann transport, 4 runs (13 atoms, 6 bands): from 4 s (97 irreducible k-points) to 18 s (1,646 irreducible k-points) on 4 vCPUs (AMD EPYC), summing to 35 s.", "BoltzTraP2, band interpolation and Boltzmann transport (13 atoms, 6 bands, 4,599 irreducible k-points): 55 s on 32 vCPUs (Intel Xeon).", "Together these used 2.0 vCPU-hours."]}}